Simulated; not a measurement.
{"formula": "CaRu2Sn2B", "space_group": "P4/mmm", "property": "Bader charges", "method": {"name": "r²SCAN, with Bader's analysis of the density", "program": "our DFT code", "known_error": "In our tests on over 100 crystals, our DFT code's and VASP's mean charges of an element differed by 0.01 e in the median, and by about 0.3 e at most, in perchlorates, where our DFT code's match a calculation with all the electrons."}, "notes": ["A Bader charge is not an oxidation state: in a salt it's usually smaller, and in an alloy it also counts how the atoms share the space.", "Our own script averages the atoms' charges, and gives any maximum of the density on a bond between two like atoms of a non-metal or metalloid to those atoms.", "Electrons between the atoms, as in an electride, count as an atom's unless the density has a maximum there.", "The values leave out spin–orbit coupling."], "structure": {"cell": {"a": 4.239, "c": 6.143}, "sites": [["Ca", "1a", 0, 0, 0], ["Ru", "2e", 0, 0.5, 0.5], ["Sn", "2h", 0.5, 0.5, 0.2318], ["B", "1b", 0, 0, 0.5]], "relaxed_in": "r²SCAN", "starting_structure": "a calculated one from the Alexandria database"}, "values": {"mean_charges_e": {"Ca": 1.4, "Ru": -0.49, "Sn": -0.08, "B": -0.26}, "mean_basin_volumes_Å3": {"Ca": 14.4, "Ru": 18.3, "Sn": 24.6, "B": 10.3}}, "ground_state": {"method": "r²SCAN", "program": "our DFT code", "energy_above_hull_meV_per_atom": 42, "magnetic_order": "none"}, "run_times": {"this_property": ["Our DFT code, r²SCAN single point with Bader charges (6 atoms, 810 k-points): 17 s on 4 vCPUs (AMD EPYC)."]}}